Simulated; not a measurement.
{"formula": "Tl2Te3", "space_group": "C2/c", "property": "surface energy and band edges", "of": {"face": "(0 0 1)", "terminations": ["Te, with Tl at 0.21 Å beneath it as cut", "Te, with Te at 1.31 Å and Tl at 1.53 Å beneath it as cut"]}, "method": {"name": "r²SCAN+rVV10 on a slab, with HSE06 for the band edges that are marked so", "program": "dft", "known_error": "In our tests on ten faces, ionisation energies were on average 0.4 eV off in HSE06 and 0.8 in r²SCAN, and up to 1.1 and 1.7 too low (MgO), and seven faces' affinities 0.3 and 0.4 eV off on average, and up to 0.9 and 1.2; the surface energy is untested."}, "notes": ["The cut breaks 11.5 Tl–Te (3.40 to 3.84 Å) and 2.3 Te–Te (3.02 Å) bonds per nm², besides 4.6 Tl–Te (4.00 Å) and 2.3 Tl–Tl (3.61 Å) contacts, for the two new faces together.", "The slab's two sides differ, so its energy and stress are their means, and any pair of numbers is in the order of the terminations.", "The slab is bare and stoichiometric. A learned potential (PET-OMat) chose its cut and starting positions, from which r²SCAN+rVV10 relaxed it, with its middle held. A reconstruction may have been missed.", "The remaining notes are on the crystal's structure and ground state.", "Without spin–orbit coupling, a narrow gap in r²SCAN+rVV10 of a compound of Sb, Te, Hg or Tl can be too wide as well as too narrow.", "With spin–orbit coupling a gap in r²SCAN+rVV10 is usually too narrow, so it needn't be nearer the real one than the gap without."], "caution": "The crystal's structure or ground state is in some doubt; see the notes after the results.", "structure": {"cell": {"a": 13.274, "b": 6.563, "c": 7.997, "beta": 106.7}, "sites": [["Tl", "8f", 0.107, 0.1559, 0.4493], ["Te", "4e", 0, 0.6389, 0.25], ["Te", "8f", 0.1822, 0.3557, 0.0786]], "relaxed_in": "r²SCAN+rVV10", "starting_structure": "a calculated one from the Materials Project", "slab": {"atoms": 30, "thickness_A": 23.0, "surface_cell": {"a": 6.56, "b": 7.4, "gamma": 116.3}}}, "values": {"mean_surface_energy_J_per_m2": 0.32, "ionisation_energy_eV": [4.53, 5.0], "electron_affinity_eV": [3.83, 4.3], "ionisation_energy_hse06_eV": [4.61, 5.12], "electron_affinity_hse06_eV": [3.7, 4.21], "mean_tensile_surface_stress_averaged_over_directions_N_per_m": 0.3, "outer_atoms_move_out_from_slab_middle_A": [{"Te": -0.06}, {"Te": -0.12}]}, "ground_state": {"method": "r²SCAN+rVV10", "program": "dft", "energy_above_hull_meV_per_atom": 0, "magnetic_order": "none"}, "notes_on_the_results": {"notes": ["The values leave out spin–orbit coupling, which takes the crystal's gap from 0.70 to 0.50 eV, and can move both band edges.", "Another cut of this face gives 0.33 J/m², as the mean of its two sides.", "Another cut of this face gives 0.33 J/m².", "The remaining notes are on the crystal's structure and ground state.", "Only estimates put some other structures of this formula higher, so one may still be lower. They rest partly on a stored DFT result in the DFT code's r²SCAN, shifted by a fit to the scale of the DFT code's r²SCAN+rVV10, and partly on a structure that a learned potential relaxed, and DFT didn't."]}, "run_times": {"this_property": ["The learned potential PET-OMat, first guess at the structure, which DFT may not use (10 atoms): 9 s on 4 vCPUs (AMD EPYC).", "The learned potential PET-OMat, screening and relaxations of candidate slabs, 3 runs (at most 128 atoms): from 73 s (1 face) to 4.8 min (15 faces) on 16 vCPUs, summing to 7.4 min.", "r²SCAN+rVV10 relaxation in a fixed cell, 12 runs (cell with vacuum): from 28 s (20 atoms, 12 k-points, 6 steps) to 2.1 min (60 atoms, 6 k-points, 7 steps) on 16 vCPUs (AMD EPYC), summing to 14 min.", "r²SCAN+rVV10 single point, 25 runs: from 10 s (20 atoms, 9 k-points, cell with vacuum) to 80 s (60 atoms, 12 k-points, cell with vacuum) on 16 vCPUs (AMD EPYC), summing to 13 min.", "r²SCAN+rVV10 single point (10 atoms, 100 k-points): 25 s on 4 vCPUs (AMD EPYC).", "r²SCAN+rVV10 single point with band energies, 6 runs (cell with vacuum): from 62 s (30 atoms, 20 k-points, bands at 20 k-points) to 2.6 min (60 atoms, 12 k-points, bands at 17 k-points) on 16 vCPUs (AMD EPYC), summing to 9.5 min.", "r²SCAN+rVV10 single point with band energies, 2 runs (10 atoms, bands at 1 k-point): 13 s (48 k-points) and 22 s (75 k-points) on 4 vCPUs (AMD EPYC).", "HSE06 single point with band energies (10 atoms, 48 k-points, bands at 8 k-points): 29 s on 16 vCPUs (AMD EPYC).", "HSE06 single point, 6 runs (cell with vacuum): from 63 s (20 atoms, 9 k-points) to 3.6 min (40 atoms, 6 k-points) on 16 vCPUs (AMD EPYC), summing to 14 min.", "Together these used 16 vCPU-hours.", "These runs were for 6 cuts of its faces together."]}}